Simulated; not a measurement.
{"material": "amorphous SiO₂/largely crystalline HfO₂ with an oxide layer of 75% Pa and 25% Eu", "family": "dipole layers between amorphous silica and largely crystalline hafnia", "design": {"dopant": "Pa", "codopant": "Eu", "share": 25}, "added_cations_1e14_per_cm2": {"Eu": 1.81, "Pa": 5.44}, "method": "Learned potentials made this structure. NEP89 quenched the two films, and PET-MAD relaxed them, and then, with every mass set to 25 u, melted the middle of the stack at 5000 K, held it at 3200 K for 4.5 ps, cooled it to 1400 K in 9 ps and then to 100 K, and relaxed it. r²SCAN in VASP at 420 eV (PAW, Γ point, dipole correction) then relaxed it for up to 12 steps, towards 0.12 eV/Å. Atoms tagged 0 stayed where the potentials put them, and those tagged 2 moved as one body. A threshold shift is the vacuum step of a blank, which is the same stack with a layer of HfO₂, less this stack's. The learned potential is poor for open 4f shells, so it melted Y in place of Eu, and only the DFT relaxation tells the two apart. There Eu is trivalent, with its 4f electrons held in the core, so their levels are left out of the gap. Our DFT code has no PAW file of Eu, Gd or Yb with 4f in the core, so VASP calculated these cells. The undoped ones are our DFT code's.", "check_against_measurements": "This method missed its check: for six elements, differences between mean shifts were 0.32 V off, where 0.25 was allowed and predicting no change gives 0.44. That supports a large change's direction, and not its size. The other quantities are unchecked. No measured shift was compared for Eu. No measured shift was compared for Pa.", "limits": "There is no silicon channel, gate metal or fixed charge, and the layer was put at the interface by hand. The potentials have no explicit long-range electrostatics. PET-MAD's energies favour large dipoles more than r²SCAN's do, so it probably exaggerates differences between layers. The slab's free faces can set its gap. The melt's height is fixed by an assumed volume for each oxide, which the added thickness mostly repeats.", "note": "This is one small glass. Its step scatters from glass to glass by 0.6 to 1.2 V, depending on the layer, so only the mean of many is a prediction. A state's shares are of its weight inside VASP's PAW spheres, and another division would give other shares.", "zero_of_the_shifts": "The blank only adds HfO₂ to HfO₂, which should shift nothing, yet its vacuum step lies 0.26 ± 0.05 V from that of the stack with no layer, for an unknown cause. So the zero of these shifts is unsure by about that much, and those from the blank were mostly more negative than the measured ones.", "threshold_shift_of_all_cells_V": {"mean": -0.34, "standard_error": 0.055, "cells": 128, "mean_from_the_stack_with_no_layer": -0.075}, "r2SCAN": {"vacuum_step_hafnia_less_silica_eV": -0.325, "slab_gap_eV": 2.392, "highest_filled_state_shares": {"O": 0.94, "Si": 0.0, "Hf": 0.06, "Pa": 0.0, "Eu": 0.0}, "lowest_empty_state_shares": {"O": 0.01, "Si": 0.0, "Hf": 0.0, "Pa": 0.99, "Eu": 0.0}, "threshold_shift_V": -1.292, "largest_force_left_eV_per_angstrom": 0.173, "dopants": {"Eu": {"effective_coordination_number": 4.79, "oxygen_bond_angstrom": 2.282, "share_of_its_oxygens_on_Si": 0.4, "share_of_its_oxygens_on_Hf": 0.5}, "Pa": {"effective_coordination_number": 5.12, "oxygen_bond_angstrom": 2.167, "share_of_its_oxygens_on_Si": 0.32, "share_of_its_oxygens_on_Hf": 0.46}}, "Si_O_Si_bridges": 41, "oxygens_on_one_Si": 14, "O_O_bonds": 0}, "structure_from_the_learned_potentials": {"cell_angstrom": [10.5, 10.5, 29.0], "elements": "O O O O Si O Si O O O O O Si O O Si Si Si O Si Si O O O Si O Si O O Si O O O Si O O O O O Si Si O O Si O O O O O Si Si O O O O O O Si Si O Si O O O Si Si O O Si O O Si O O Hf Hf O O O O O O O O O Hf Hf O Hf O Hf Hf Hf Hf O O Hf O Hf O O O O O O O O Hf Hf O Hf Hf Hf O O O Hf O O O O O O Hf O Hf O O O O O O Hf Hf O O O Hf O O O O Hf Hf O Pa Pa O O Pa O O O O Eu O Pa Pa O O O O O Pa O O O Eu O O", "tags": "10110000110111101011100100001110110111110001000101110100000011100101001011211212112221121211122221221211121222221122222121121111121221211112221211111111111111111111111111", "positions_angstrom": [[2.139, 9.088, 12.223], [8.443, 6.073, 7.556], [7.061, 1.595, 10.684], [9.369, 0.967, 11.866], [9.724, 2.888, 8.037], [2.887, 0.908, 7.741], [4.263, 3.494, 6.709], [10.034, 6.24, 5.546], [0.714, 9.106, 9.908], [4.244, 3.603, 11.058], [4.219, 4.968, 6.042], [9.813, 6.663, 10.016], [3.29, 0.884, 9.276], [2.502, 4.924, 9.688], [0.971, 3.881, 12.122], [7.697, 0.242, 5.567], [3.246, 3.482, 9.775], [8.454, 5.959, 5.922], [6.67, 1.918, 16.488], [10.402, 6.092, 15.675], [4.996, 4.997, 11.481], [3.634, 6.554, 7.904], [2.22, 6.694, 5.74], [9.286, 5.322, 16.576], [1.938, 1.7, 6.655], [7.77, 4.581, 5.332], [6.352, 8.117, 5.826], [4.83, 7.526, 5.682], [7.792, 5.104, 9.868], [5.954, 0.453, 10.412], [8.752, 3.345, 11.545], [3.028, 2.708, 5.953], [8.913, 8.828, 8.692], [9.056, 5.625, 8.99], [8.655, 2.882, 6.85], [9.263, 1.941, 9.285], [4.882, 5.945, 10.154], [4.218, 5.678, 12.716], [3.096, 9.976, 9.989], [8.634, 1.888, 10.779], [7.491, 9.409, 8.21], [9.236, 10.458, 5.123], [0.541, 7.594, 7.64], [2.143, 8.864, 10.642], [6.641, 9.567, 5.094], [3.904, 3.24, 8.302], [10.012, 4.357, 8.672], [6.704, 9.764, 9.587], [6.643, 8.289, 7.409], [3.44, 6.256, 9.458], [7.935, 4.748, 11.442], [7.296, 5.288, 20.188], [7.672, 0.173, 7.201], [6.629, 7.677, 12.791], [0.144, 10.117, 7.408], [0.609, 8.67, 5.239], [5.844, 3.1, 6.538], [0.024, 8.908, 8.488], [0.727, 7.261, 6.04], [7.322, 1.73, 5.014], [9.801, 6.954, 11.658], [2.466, 2.08, 10.049], [2.718, 7.431, 10.24], [1.306, 0.767, 5.483], [0.179, 10.134, 5.778], [2.487, 2.399, 15.64], [0.671, 2.4, 7.456], [4.207, 8.833, 16.863], [3.73, 6.478, 6.306], [7.495, 7.1, 5.28], [4.875, 1.129, 9.434], [7.357, 3.101, 5.921], [4.169, 6.72, 18.368], [9.61, 1.693, 20.264], [7.419, 7.077, 23.558], [3.171, 3.654, 19.985], [9.839, 3.389, 18.354], [8.567, 1.827, 23.985], [6.946, 8.776, 20.052], [8.893, 3.579, 22.172], [4.657, 8.8, 14.043], [8.949, 2.91, 14.68], [3.317, 5.324, 23.983], [0.92, 3.574, 21.98], [0.88, 8.827, 23.938], [3.035, 0.322, 19.922], [0.064, 5.347, 18.402], [8.568, 8.825, 23.986], [5.725, 5.33, 18.779], [6.168, 3.579, 21.973], [0.311, 1.54, 18.352], [3.186, 5.54, 16.988], [5.3, 8.503, 18.532], [7.42, 3.577, 23.559], [3.323, 8.831, 23.982], [6.127, 8.829, 23.927], [4.759, 8.829, 22.452], [2.03, 4.87, 18.806], [10.011, 8.828, 22.463], [3.322, 1.828, 23.981], [9.324, 10.332, 14.794], [3.639, 3.577, 22.164], [3.011, 3.659, 16.424], [0.334, 5.048, 14.513], [5.291, 5.367, 16.554], [3.643, 7.078, 22.172], [1.147, 6.187, 16.771], [4.758, 1.829, 22.452], [7.422, 0.076, 23.559], [0.878, 1.829, 23.94], [10.01, 1.828, 22.464], [2.172, 3.576, 23.562], [5.694, 1.912, 18.237], [9.476, 8.921, 20.372], [8.892, 7.08, 22.167], [6.122, 5.328, 23.93], [2.172, 7.077, 23.563], [6.169, 7.076, 21.971], [0.921, 7.08, 21.978], [7.1, 3.832, 18.187], [3.642, 0.08, 22.165], [4.51, 5.136, 20.413], [4.332, 1.847, 20.376], [2.177, 0.077, 23.564], [9.786, 5.133, 20.317], [8.224, 7.108, 19.942], [9.578, 7.032, 18.586], [4.496, 3.572, 18.457], [1.955, 9.364, 15.082], [0.875, 5.332, 23.931], [5.352, 10.444, 11.833], [8.565, 5.33, 23.982], [4.756, 5.327, 22.454], [7.673, 0.147, 16.186], [6.126, 1.83, 23.926], [7.049, 1.843, 19.754], [1.62, 10.252, 18.458], [8.369, 3.563, 19.865], [4.218, 9.162, 20.104], [8.895, 0.077, 22.173], [0.921, 0.076, 21.983], [6.17, 0.077, 21.973], [2.793, 10.165, 16.756], [10.006, 5.331, 22.458], [0.78, 6.801, 12.315], [8.135, 10.461, 19.878], [7.101, 9.501, 13.219], [6.954, 0.681, 14.184], [2.06, 2.98, 14.188], [10.358, 2.377, 13.417], [9.145, 0.463, 17.773], [6.451, 4.591, 11.998], [1.827, 2.063, 19.636], [7.019, 8.862, 15.371], [3.48, 10.44, 13.358], [4.004, 0.72, 18.134], [5.442, 6.98, 14.712], [2.044, 5.178, 13.269], [10.093, 7.513, 15.004], [3.48, 1.109, 15.357], [1.14, 0.7, 13.317], [3.106, 6.157, 14.98], [1.294, 1.653, 16.525], [0.277, 9.155, 13.811], [9.317, 8.435, 12.192], [8.793, 5.827, 12.254], [6.756, 7.05, 18.375], [7.477, 4.1, 15.995], [6.897, 5.7, 14.595], [6.554, 10.248, 17.954]]}, "structure_after_r2SCAN": {"cell_angstrom": [10.5, 10.5, 29.0], "elements": "O O O O Si O Si O O O O O Si O O Si Si Si O Si Si O O O Si O Si O O Si O O O Si O O O O O Si Si O O Si O O O O O Si Si O O O O O O Si Si O Si O O O Si Si O O Si O O Si O O Hf Hf O O O O O O O O O Hf Hf O Hf O Hf Hf Hf Hf O O Hf O Hf O O O O O O O O Hf Hf O Hf Hf Hf O O O Hf O O O O O O Hf O Hf O O O O O O Hf Hf O O O Hf O O O O Hf Hf O Pa Pa O O Pa O O O O Eu O Pa Pa O O O O O Pa O O O Eu O O", "tags": "10110000110111101011100100001110110111110001000101110100000011100101001011211212112221121211122221221211121222221122222121121111121221211112221211111111111111111111111111", "positions_angstrom": [[2.048, 9.127, 12.206], [8.443, 6.073, 7.556], [7.121, 1.438, 10.777], [9.594, 0.944, 11.74], [9.724, 2.888, 8.037], [2.887, 0.908, 7.741], [4.263, 3.494, 6.709], [10.034, 6.24, 5.546], [0.699, 9.11, 9.906], [4.164, 3.58, 11.049], [4.219, 4.968, 6.042], [9.82, 6.639, 10.018], [3.296, 0.864, 9.279], [2.462, 4.917, 9.637], [1.118, 3.813, 12.074], [7.697, 0.242, 5.567], [3.188, 3.469, 9.751], [8.454, 5.959, 5.922], [6.625, 1.504, 16.572], [10.358, 5.787, 15.647], [4.99, 4.923, 11.478], [3.634, 6.554, 7.904], [2.22, 6.694, 5.74], [9.262, 4.983, 16.522], [1.938, 1.7, 6.655], [7.77, 4.581, 5.332], [6.352, 8.117, 5.826], [4.83, 7.526, 5.682], [7.792, 5.057, 9.84], [5.954, 0.371, 10.449], [8.77, 3.258, 11.527], [3.028, 2.708, 5.953], [8.912, 8.828, 8.693], [9.054, 5.618, 8.985], [8.655, 2.882, 6.85], [9.223, 1.92, 9.237], [4.835, 5.929, 10.199], [4.269, 5.534, 12.788], [3.099, 9.935, 9.949], [8.681, 1.8, 10.752], [7.491, 9.409, 8.21], [9.236, 10.458, 5.123], [0.541, 7.594, 7.64], [2.122, 8.864, 10.636], [6.641, 9.567, 5.094], [3.904, 3.24, 8.302], [10.012, 4.357, 8.672], [6.665, 9.716, 9.56], [6.643, 8.289, 7.409], [3.41, 6.248, 9.456], [7.936, 4.65, 11.402], [7.209, 4.923, 20.163], [7.672, 0.173, 7.201], [6.684, 7.211, 12.95], [0.144, 10.117, 7.408], [0.609, 8.67, 5.239], [5.844, 3.1, 6.538], [0.024, 8.908, 8.488], [0.727, 7.261, 6.04], [7.322, 1.73, 5.014], [9.814, 6.856, 11.668], [2.426, 2.055, 10.007], [2.682, 7.416, 10.252], [1.306, 0.767, 5.483], [0.179, 10.134, 5.778], [2.385, 2.175, 15.666], [0.671, 2.4, 7.456], [4.083, 8.507, 16.887], [3.73, 6.478, 6.306], [7.495, 7.1, 5.28], [4.873, 1.125, 9.517], [7.357, 3.101, 5.921], [4.045, 6.404, 18.478], [9.527, 1.338, 20.217], [7.339, 6.714, 23.504], [3.069, 3.297, 19.959], [9.689, 3.045, 18.294], [8.487, 1.465, 23.931], [6.833, 8.406, 20.05], [8.813, 3.216, 22.118], [4.736, 8.487, 13.931], [8.997, 2.447, 14.645], [3.237, 4.961, 23.929], [0.84, 3.212, 21.926], [0.8, 8.464, 23.884], [2.925, -0.016, 19.914], [-0.047, 4.986, 18.39], [8.488, 8.463, 23.932], [5.632, 4.983, 18.78], [6.088, 3.217, 21.919], [0.19, 1.207, 18.349], [3.038, 5.312, 17.076], [5.184, 8.137, 18.552], [7.34, 3.214, 23.505], [3.243, 8.468, 23.928], [6.047, 8.466, 23.873], [4.679, 8.467, 22.398], [1.925, 4.553, 18.812], [9.931, 8.465, 22.409], [3.242, 1.465, 23.928], [8.986, 9.78, 14.722], [3.559, 3.214, 22.111], [2.875, 3.478, 16.408], [0.306, 4.748, 14.456], [5.091, 5.23, 16.567], [3.563, 6.715, 22.118], [1.058, 5.894, 16.785], [4.678, 1.466, 22.398], [7.342, -0.287, 23.505], [0.798, 1.466, 23.886], [9.93, 1.466, 22.41], [2.092, 3.213, 23.508], [5.591, 1.598, 18.274], [9.348, 8.548, 20.337], [8.812, 6.718, 22.113], [6.042, 4.965, 23.876], [2.092, 6.714, 23.509], [6.089, 6.713, 21.917], [0.841, 6.717, 21.925], [6.957, 3.471, 18.188], [3.562, -0.283, 22.112], [4.424, 4.754, 20.382], [4.239, 1.503, 20.338], [2.097, -0.286, 23.51], [9.697, 4.748, 20.278], [8.115, 6.755, 19.939], [9.443, 6.642, 18.556], [4.378, 3.243, 18.411], [1.96, 9.082, 15.075], [0.795, 4.969, 23.877], [5.369, 10.272, 11.829], [8.485, 4.967, 23.928], [4.676, 4.964, 22.4], [7.506, -0.31, 16.241], [6.046, 1.467, 23.872], [6.962, 1.5, 19.757], [1.52, 9.936, 18.432], [8.258, 3.205, 19.85], [4.109, 8.836, 20.085], [8.815, -0.286, 22.119], [0.841, -0.286, 21.929], [6.09, -0.286, 21.919], [2.724, 9.889, 16.785], [9.926, 4.968, 22.404], [0.776, 6.72, 12.381], [8.009, 10.093, 19.874], [6.971, 9.107, 13.286], [6.572, 0.202, 14.383], [2.063, 2.772, 14.166], [10.446, 2.35, 13.297], [9.044, 0.085, 17.771], [6.444, 4.428, 11.896], [1.741, 1.729, 19.595], [6.861, 8.33, 15.459], [3.581, 10.211, 13.464], [3.916, 0.392, 18.141], [5.454, 6.565, 14.803], [2.103, 5.079, 13.317], [10.113, 7.228, 15.001], [3.413, 0.9, 15.456], [0.908, 0.516, 13.656], [3.007, 5.949, 14.996], [1.196, 1.449, 16.559], [0.225, 8.961, 13.87], [9.274, 8.31, 12.2], [8.834, 5.686, 12.22], [6.64, 6.692, 18.393], [7.564, 3.581, 15.968], [6.775, 5.1, 14.593], [6.446, 9.871, 18.01]]}, "run_times": ["melt and quench of 2 cells with the learned potential PET-MAD, 64 runs (170 atoms): 2,748 to 5,863 s each on 4 vCPUs (AMD EPYC, Intel Xeon).", "r²SCAN relaxation in VASP, 128 runs (170 atoms): 1,240 to 6,112 s each on 16 vCPUs (AMD EPYC, Intel Xeon).", "HSE06 single point in VASP, 4 runs (170 atoms): 1,778 to 3,280 s each on 16 vCPUs (AMD EPYC)."]}